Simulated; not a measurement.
{"series": "cyclo[CCCH2CHCCCHCH]*, on the clean faces of conductors", "what_changes": "the face", "about": "These values are gathered from the members' own records, and the series may have further members that aren't given here. A pair of members is compared in the methods that have both. The methods disagree on it if two put it in opposite orders, each by more than any stated margin, and it's otherwise too close to tell if one is within that margin. Signs are counted likewise. A percentage is null where the mean size is within the margin. Agreement between methods doesn't show that they're right.", "quantities": [{"quantity": "the energy of 8 CH4(g) → cyclo[CCCH2CHCCCHCH]* + 13.5 H2(g), in eV", "methods_and_checks": ["Plane-wave PAW DFT. rev-vdW-DF2 made the structures and vibrations, from starts that learned potentials proposed, and r²SCAN+rVV10, optB88-vdW and RPBE are single points on those structures. optB88-vdW is close kin to rev-vdW-DF2, so their agreement shows little, and RPBE has no dispersion, so it binds large fragments too weakly. A star marks what is adsorbed. Each fragment is alone in its cell on a clean face, where a film that grows is crowded and rough. Energies are electronic, with no zero-point energy unless they say so. Against 9 binding energies of H, O and small molecules on Ru, Rh and Ir, derived from measurements, the mean absolute error was 0.33 eV (29% of the mean size) in rev-vdW-DF2, 0.49 (43%) in r²SCAN+rVV10, 0.33 (29%) in optB88-vdW and 0.29 (25%) in RPBE. In rev-vdW-DF2, all of them were too strong. RPBE's error is mostly that of NH₃ and two alkanes, which it binds too weakly or not at all. In rev-vdW-DF2, 7 differences between them of over 0.2 eV (0.61 on average) were 25% off, and 100% had the right sign. So rev-vdW-DF2 missed our pass mark (0.2 eV and 25%, with differences under 50% off and 85% right in sign). Trends between faces are barely tested. No measured case had a halogen, a precursor or a large ligand, or was on Mo or a compound."], "members": [{"member": "Ir(100)", "rev-vdW-DF2": 7.4, "r²SCAN+rVV10": 8.19, "optB88-vdW": 7.67, "RPBE": 10.27}, {"member": "IrAl(110)", "rev-vdW-DF2": 9.43, "r²SCAN+rVV10": 10.4, "optB88-vdW": 9.63, "RPBE": 12.11}], "agreement": {"margin": 0.05, "all methods but RPBE": {"on_each_member's_sign": {"agree": 2, "disagree": 0}, "on_each_pair's_order": {"agree": 1, "disagree": 0}}, "all methods": {"on_each_member's_sign": {"agree": 2, "disagree": 0}, "on_each_pair's_order": {"agree": 1, "disagree": 0}}, "r²SCAN+rVV10 against rev-vdW-DF2": {"on_each_member's_sign": {"agree": 2, "disagree": 0}, "on_each_pair's_order": {"agree": 1, "disagree": 0}, "mean_difference": 0.88, "mean_absolute_difference_as_percent_of_the_mean_size": 10.5, "mean_absolute_difference_in_changes_between_members_as_percent_of_their_mean_size": 8.9}, "optB88-vdW against rev-vdW-DF2": {"on_each_member's_sign": {"agree": 2, "disagree": 0}, "on_each_pair's_order": {"agree": 1, "disagree": 0}, "mean_difference": 0.235, "mean_absolute_difference_as_percent_of_the_mean_size": 2.8, "mean_absolute_difference_in_changes_between_members_as_percent_of_their_mean_size": 3.4}, "RPBE against rev-vdW-DF2": {"on_each_member's_sign": {"agree": 2, "disagree": 0}, "on_each_pair's_order": {"agree": 1, "disagree": 0}, "mean_difference": 2.77, "mean_absolute_difference_as_percent_of_the_mean_size": 33.0, "mean_absolute_difference_in_changes_between_members_as_percent_of_their_mean_size": 9.4}}}]}